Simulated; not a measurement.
{"formula": "CeNiSn", "space_group": "P6_3/mmc", "property": "a calculation that gave no result", "of": {"calculation": "magnetocrystalline anisotropy", "settings": {"functional": "r2SCAN", "self-consistent": false}}, "method": {"name": "magnetocrystalline anisotropy, for the crystal as relaxed in r²SCAN", "program": "dft"}, "notes": ["The remaining notes are on the crystal's structure and ground state.", "A real form can lie above another if it is made at high pressure or temperature. DFT can also misrank two forms, as r²SCAN puts rutile above anatase, and hcp Co above bcc.", "r²SCAN leaves the 4f electron of trivalent Ce at the Fermi level, which can make an insulator a metal. A partly filled 4f shell has several states in r²SCAN, and a calculation can end in one that is up to 0.1 eV per atom above the lowest.", "r²SCAN can give a metal moments that are too large, or that the real one lacks, and can choose the wrong order."], "structure": {"cell": {"a": 4.525, "c": 7.622}, "sites": [["Ce", "2a", 0, 0, 0], ["Ni", "2c", "1/3", "2/3", 0.25], ["Sn", "2d", "1/3", "2/3", 0.75]], "relaxed_in": "r²SCAN", "starting_structure": "a calculated one from the Materials Project"}, "ground_state": {"method": "r²SCAN", "program": "dft", "energy_above_hull_meV_per_atom": 80, "magnetic_order": "antiferromagnetic"}, "notes_on_the_results": {"notes": ["The anisotropy is not settled, since the spins' response to spin–orbit coupling could not be solved.", "The remaining notes are on the crystal's structure and ground state.", "The crystal lies 80 meV per atom above another structure of this formula, one built by analogy with a form of ThNiSn, in space group F-43m."]}, "run_times": {"this_calculation": ["r²SCAN single point with force-theorem magnetic anisotropy, stopped by an error (12 atoms, 160 k-points, spin-polarised): 98 s on 16 vCPUs (AMD EPYC)."]}}